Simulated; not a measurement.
{"formula": "Ca3LaPt2", "space_group": "Pmc2_1", "property": "orbital make-up of the electronic states", "method": {"name": "r²SCAN, with Löwdin's projections of the states", "program": "our DFT code", "known_error": "In our tests on 61 crystals, our DFT code and VASP agreed within 0.05 eV on a centre and 1 point on a share nine times in ten, but another choice of orbitals often changes a share by 10 to 60% of itself, and typically moves a centre by 0.1 eV, or by 0.3 for an early metal's d and 0.7 for a metal's p."}, "notes": ["Our DFT code projects the states on free atoms' orbitals, made orthogonal by Löwdin's method, and our own script averages over energy, so counts and shares are approximate.", "A shell's centre is the mean energy of the middle 80% of its filled states, over all its element's atoms, and its marks are the means around their 10% and 90% points. Its count includes its share of the bonds, so a formally empty shell has one too.", "Energies are from the Fermi level, and states are counted down to −12 eV, or −17 for La 5d. A shell may have gaps between its marks, so its centre is a mean and needn't be a level. Weight in a distant band can pull a mark far out, and the centre too.", "Densities of states are of both spins, and are converged to about 5%, except beside narrow peaks and in dips. Those at the Fermi level are averaged over about 0.1 eV, so beside a steep edge they take in its tail.", "The rest of the states lies in shells that aren't named, such as most elements' outer s, or in no orbital, as between the atoms. Most metals' empty p shells aren't projected on, so their neighbours' counts and shares take in part of that weight.", "The empty d shell of Ca is projected on for the shares, and not for the counts.", "The d shells of Ca and La are wide enough to take in part of the neighbours' states, so their weight in the filled states and at the Fermi level can be too high.", "The f shell of La is empty in the free atom, so its count is mixed in from other states, and its weight in the filled states and at the Fermi level depends much on the projection.", "These states are calculated without spin–orbit coupling, which would split Pt 5d."], "structure": {"cell": {"a": 4.558, "b": 9.327, "c": 7.594}, "sites": [["Ca", "2a", 0, 0.0857, 0], ["Ca", "2a", 0, 0.3123, 0.3812], ["Ca", "2b", 0.5, 0.1709, 0.6644], ["La", "2b", 0.5, 0.4148, 0.0376], ["Pt", "2a", 0, 0.3698, 0.7721], ["Pt", "2b", 0.5, 0.1466, 0.2571]], "relaxed_in": "r²SCAN", "starting_structure": "a calculated one from the Alexandria database"}, "values": {"filled_shells": {"La 5d": {"electrons_per_atom": 2.4, "centre_eV": -2.17, "lower_mark_eV": -4.0, "upper_mark_eV": -0.2}, "La 4f": {"electrons_per_atom": 0.2, "centre_eV": -2.3, "lower_mark_eV": -3.5, "upper_mark_eV": -0.2}, "Pt 5d": {"electrons_per_atom": 9.3, "centre_eV": -3.22, "lower_mark_eV": -3.6, "upper_mark_eV": -3.0}}, "states_at_the_fermi_level_per_eV_per_atom": 0.7, "mean_states_per_eV_per_atom_in_ranges_from_the_fermi_level": {"−1.5 to 0 eV": 0.49, "−0.3 to 0 eV": 0.61, "0 to 0.3 eV": 0.84, "0 to 1.5 eV": 0.98}, "shares_at_the_fermi_level_percent": {"Ca 3d": 31, "La 5d": 31, "Pt 5d": 6, "La 4f": 2, "the rest": 30}, "states_at_the_fermi_level_per_eV_per_atom_of_its_element": {"Ca 3d": 0.44, "La 5d": 1.31, "La 4f": 0.096, "Pt 5d": 0.12}}, "ground_state": {"method": "r²SCAN", "program": "our DFT code", "energy_above_hull_meV_per_atom": 47, "magnetic_order": "none"}, "notes_on_the_results": {"notes": ["Within 1.5 eV of the Fermi level the density of states, per eV and atom and averaged over about 0.1 eV, is highest (1.44) at +1.45 eV. Within 1.5 eV of the Fermi level it is lowest (0.32) at −0.40 eV."]}, "run_times": {"this_property": ["Our DFT code, r²SCAN single point with density of states, 2 runs (12 atoms, 160 k-points, 945-point k-mesh for the density of states): 64 to 73 s each on 16 vCPUs (AMD EPYC).", "Of these, the runs added for the analysis of the shells (methods run: r²SCAN) used 17 vCPU-minutes.", "Of these, the runs added for the analysis of the Fermi level (methods run: r²SCAN) used 19 vCPU-minutes.", "A calculation may also rest on runs that weren't added for it."]}}